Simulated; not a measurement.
{"material": "amorphous Hf₈₄La₁₆ oxide", "family": "amorphous high-κ oxides", "design": {"base": "Hf", "second": "La", "second_percent": 16, "third": null, "third_percent": 0, "fourth": null, "fourth_percent": 0, "nitrogen": 0}, "nominal_atomic_percent": {"Hf": 28.77, "La": 5.48, "O": 65.75}, "method": "One cell of this glass, which learned potentials quenched from the melt and DFT then relaxed. One cell's values scatter about the glass's. Springs kept the hot anions from pairing. So fast a quench leaves more disorder than a real glass has, and the composition may really crystallise or unmix. VASP then calculated the cells in r²SCAN+rVV10 at one k-point, without spin. A cell counts as relaxed if no force is over 0.15 eV/Å. A learned potential proposes how the ions follow a strain or a field, and directions in which it slides are pinned. That can leave one cell's modulus a fifth too high. The moduli are Voigt's averages, an upper bound. Neighbours are counted within 1.32 times the cation's usual distance to its three nearest anions, and their means are over the cations. The mean bond length averages each kind of bond's median. The formation energy is from the elements' crystals and molecules, whose runs had their own cutoff and k-meshes, with no correction. The electrons' responses are plain r²SCAN's. The spectrum is of independent electrons on a finer mesh, with the empty bands raised by HSE06's shift. Tauc's line is fitted where α is 30,000 to 200,000 per cm, and no gap is given where it ends well below the cells' lowest transitions. The index is at 633 nm, from ε∞ in a finite field, with that spectrum's dispersion.", "check_against_measurements": {"summary": "Against measurements on dense films and bulk glasses of oxides and oxynitrides, this method's mean error, and its root-mean-square error in a change, were: density 1% low and 5% (45 cases); Young's modulus 18% low and 21% (29 cases); index 1% high and 3% (34 cases); dielectric constant κ 3% low and 37% (76 cases); Tauc gap 13% low and 23% (31 cases, and 1 with no value). Over amorphous materials of all sorts, they were 1% high and 2% for 50 bond lengths, and 1% high and 13% for 53 coordination numbers. No formation energy or thermal conductivity was compared.", "properties": {"density": {"bar": "met", "least_change_taken_as_resolved": "12%"}, "Young's modulus": {"bar": "missed, with an error in a change of 21% (23% among films), against a bar of 11% and 64% for predicting no change", "least_change_taken_as_resolved": "26%"}, "refractive index": {"bar": "missed, with an error in a change of 4.1% among films, against a bar of 3.5% and 19% for predicting no change", "least_change_taken_as_resolved": "7%"}, "dielectric constant κ": {"bar": "missed, with an error in a change of 37% (45% among films), against a bar of 15% and 90% for predicting no change", "least_change_taken_as_resolved": "57%"}, "Tauc gap": {"bar": "missed, with an error in a change of 23%, against a bar of 9% and 39% for predicting no change", "least_change_taken_as_resolved": "26%"}, "mean bond length": {"bar": "missed, with an error in a change of 2.7% among films, against a bar of 2% and 22% for predicting no change", "least_change_taken_as_resolved": "4%"}, "mean coordination number": {"bar": "missed, with an error in a change of 13% (15% among films), against a bar of 10% and 69% for predicting no change", "least_change_taken_as_resolved": "17%"}}}, "atoms_in_the_cell": {"Hf": 28, "La": 6, "O": 65}, "density_g_per_cm3": 9.018, "youngs_modulus_gpa": 122.341, "mean_coordination": 6.647, "mean_bond_length_angstrom": 2.18, "formation_energy_ev_per_atom": -3.746, "static_dielectric_constant": 24.128, "refractive_index": 2.098, "tauc_gap_ev": 5.304, "bulk_modulus_gpa": 110.814, "shear_modulus_gpa": 46.482, "electronic_dielectric_constant": 4.278, "hse06_gap_between_levels_at_gamma_ev": 5.064, "failures": [], "structure_from_the_learned_potential": {"cubic_cell_side_angstrom": 10.887, "positions_angstrom": {"Hf": [[10.697, 8.735, 1.024], [8.591, 9.961, 9.292], [8.082, 6.502, 1.076], [10.493, 6.941, 9.099], [6.17, 0.73, 3.407], [4.74, 10.862, 9.308], [8.512, 3.819, 2.883], [3.046, 7.238, 3.24], [5.455, 7.351, 8.848], [8.164, 7.634, 7.017], [0.751, 2.603, 2.578], [1.288, 0.998, 10.335], [2.761, 8.641, 10.815], [4.61, 3.44, 9.045], [7.558, 4.641, 8.571], [4.347, 5.714, 0.42], [0.895, 10.169, 4.485], [1.654, 4.56, 8.668], [9.003, 0.614, 1.729], [6.564, 1.466, 7.401], [10.504, 1.979, 7.793], [5.718, 8.905, 1.263], [6.372, 2.337, 0.572], [2.922, 0.128, 2.191], [4.003, 3.529, 2.927], [8.805, 1.498, 5.053], [9.979, 3.682, 10.713], [0.465, 5.742, 2.18]], "La": [[8.673, 8.535, 3.931], [4.81, 9.189, 5.689], [2.729, 2.214, 6.154], [10.753, 5.518, 5.672], [1.124, 9.686, 7.67], [6.343, 5.215, 5.214]], "O": [[6.658, 6.289, 7.361], [5.383, 9.775, 3.163], [2.321, 1.721, 1.05], [10.3, 9.966, 2.647], [1.394, 10.149, 0.784], [6.84, 0.407, 1.35], [4.037, 10.188, 0.798], [8.413, 2.642, 0.915], [7.202, 8.818, 5.751], [3.558, 7.015, 9.916], [9.396, 7.614, 10.698], [1.062, 6.287, 7.745], [3.267, 4.015, 7.576], [9.214, 10.112, 0.277], [4.266, 1.433, 3.019], [8.154, 0.11, 3.639], [0.668, 3.581, 6.97], [1.347, 6.399, 3.925], [6.465, 3.547, 7.143], [9.237, 3.31, 8.804], [10.372, 0.265, 9.037], [10.589, 4.326, 3.569], [9.181, 5.944, 7.878], [9.734, 1.972, 3.167], [5.516, 5.289, 9.355], [6.59, 1.123, 5.368], [9.512, 4.966, 1.445], [0.208, 5.327, 10.05], [0.908, 8.41, 9.814], [1.473, 7.432, 1.29], [8.69, 6.549, 5.324], [8.394, 3.464, 4.915], [8.171, 5.16, 10.387], [6.646, 2.995, 9.562], [4.504, 7.063, 4.494], [2.231, 3.261, 3.777], [8.604, 1.376, 7.079], [7.111, 0.386, 9.203], [2.388, 10.446, 5.819], [9.72, 8.688, 7.994], [7.416, 5.501, 2.853], [10.695, 0.948, 5.707], [3.335, 5.385, 2.215], [2.776, 10.305, 9.418], [4.043, 7.734, 1.484], [6.741, 2.62, 2.784], [5.297, 9.055, 10.08], [1.408, 0.849, 3.354], [9.928, 7.255, 2.292], [4.703, 1.68, 10.408], [3.14, 4.353, 10.141], [7.328, 8.379, 8.767], [7.547, 8.395, 1.86], [4.705, 3.803, 4.666], [0.893, 4.029, 1.203], [0.712, 2.846, 9.574], [2.424, 9.252, 3.365], [5.164, 3.889, 1.095], [1.553, 1.165, 7.986], [5.468, 10.529, 7.464], [10.697, 8.818, 5.392], [4.287, 7.977, 7.475], [10.634, 1.6, 0.746], [4.511, 1.773, 7.871], [6.114, 6.853, 0.437]]}}, "structure_relaxed_by_dft": {"cubic_cell_side_angstrom": 10.816, "positions_angstrom": {"Hf": [[10.658, 8.643, 0.992], [8.527, 10.143, 9.089], [8.012, 6.427, 1.056], [10.444, 6.94, 9.042], [6.126, 0.757, 3.413], [4.699, 0.03, 9.234], [8.442, 3.745, 2.882], [3.051, 7.15, 3.201], [5.392, 7.341, 8.791], [8.116, 7.666, 6.999], [0.748, 2.532, 2.581], [1.394, 1.016, 10.376], [2.812, 8.621, 10.742], [4.534, 3.456, 8.932], [7.511, 4.653, 8.478], [4.355, 5.666, 0.377], [0.875, 10.044, 4.46], [1.627, 4.554, 8.58], [8.948, 0.531, 1.702], [6.538, 1.545, 7.411], [10.503, 1.926, 7.735], [5.711, 8.957, 1.223], [6.354, 2.207, 0.42], [3.012, 0.034, 2.32], [3.959, 3.462, 2.806], [8.738, 1.393, 5.064], [9.906, 3.62, 10.615], [0.464, 5.661, 2.15]], "La": [[8.615, 8.412, 3.897], [4.757, 9.178, 5.665], [2.719, 2.226, 6.0], [10.693, 5.515, 5.622], [1.176, 9.63, 7.65], [6.244, 5.286, 5.153]], "O": [[6.602, 6.34, 7.341], [5.146, 9.791, 3.111], [2.377, 1.736, 1.222], [10.248, 9.877, 2.616], [1.466, 10.069, 0.861], [6.747, 0.31, 1.367], [4.069, 10.295, 0.752], [8.367, 2.509, 0.837], [7.122, 8.762, 5.679], [3.507, 6.939, 9.843], [9.356, 7.46, 10.669], [1.066, 6.305, 7.681], [3.241, 4.035, 7.459], [9.135, 10.02, 0.174], [4.196, 1.42, 3.249], [8.082, 0.046, 3.634], [0.645, 3.594, 6.912], [1.366, 6.315, 3.896], [6.461, 3.597, 7.003], [9.171, 3.26, 8.683], [10.447, 0.303, 9.061], [10.489, 4.265, 3.545], [9.101, 5.964, 7.85], [9.642, 1.888, 3.165], [5.475, 5.263, 9.264], [6.584, 1.171, 5.361], [9.428, 4.868, 1.427], [0.171, 5.272, 9.95], [0.919, 8.367, 9.811], [1.488, 7.349, 1.303], [8.599, 6.497, 5.32], [8.363, 3.346, 4.912], [8.053, 5.029, 10.341], [6.577, 2.944, 9.339], [4.505, 7.037, 4.491], [2.2, 3.305, 3.739], [8.542, 0.977, 7.227], [6.885, 0.496, 9.461], [2.401, 10.307, 5.771], [9.669, 8.698, 7.992], [7.355, 5.446, 2.847], [10.626, 0.923, 5.728], [3.348, 5.351, 2.152], [2.713, 10.301, 9.389], [4.044, 7.758, 1.476], [6.682, 2.555, 2.685], [5.088, 8.98, 10.014], [1.46, 0.835, 3.445], [9.869, 7.165, 2.279], [4.54, 1.757, 10.29], [3.092, 4.337, 10.054], [7.255, 8.503, 8.708], [7.486, 8.341, 1.864], [4.701, 3.819, 4.512], [0.872, 3.951, 1.173], [0.74, 2.802, 9.505], [2.376, 9.119, 3.376], [5.175, 3.819, 0.995], [1.617, 1.198, 7.82], [5.571, 10.491, 7.445], [10.573, 8.725, 5.393], [4.166, 8.032, 7.473], [10.616, 1.523, 0.792], [4.485, 1.764, 7.764], [6.086, 6.865, 0.341]]}}, "run_times": ["melt and quench on the learned potential PET-MAD-S 1.6 (with VASP's single points, to correct its pressure), 6 runs (97 to 102 atoms): 6,612 to 7,772 s each on 4 vCPUs (AMD EPYC).", "r²SCAN+rVV10 relaxation in VASP, 6 runs (97 to 102 atoms): 569 to 2,387 s each on 16 vCPUs (AMD EPYC, Intel Xeon).", "r²SCAN response to a field in VASP, 4 runs (97 to 102 atoms): 2,082 to 3,278 s each on 16 vCPUs (AMD EPYC).", "r²SCAN+rVV10 force constants in VASP, 4 runs (97 to 102 atoms): 812 to 1,218 s each on 16 vCPUs (AMD EPYC).", "r²SCAN+rVV10 elastic constants in VASP, 6 runs (97 to 102 atoms): 1,247 to 2,516 s each on 16 vCPUs (AMD EPYC).", "HSE06 levels in VASP, 4 runs (97 to 102 atoms): 256 to 518 s each on 16 vCPUs (AMD EPYC, Intel Xeon).", "r²SCAN optical spectrum in VASP, 4 runs (97 to 102 atoms): 723 to 1,432 s each on 16 vCPUs (AMD EPYC, Intel Xeon)."]}